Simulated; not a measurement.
{"material": "amorphous Zr₆₀Ta₄₀", "family": "amorphous metals", "design": {"base": "Zr", "second": "Ta", "second_percent": 40, "third": null, "third_percent": 0, "fourth": null, "fourth_percent": 0}, "nominal_atomic_percent": {"Ta": 40.0, "Zr": 60.0}, "method": "One cell of this glass, which learned potentials quenched from the melt and DFT then relaxed. One cell's values scatter about the glass's. So fast a quench leaves more disorder than a real glass has, and the composition may really crystallise or unmix. VASP then calculated the cells in r²SCAN at one k-point, without spin. A cell counts as relaxed if no force is over 0.15 eV/Å. For the moduli, our DFT code relaxed the atoms of this cell further, to a tolerance of 0.01 eV/Å, in r²SCAN at one k-point, at VASP's volume and with spin treated as in VASP. No atom moved by more than 0.07 Å. Our DFT code then relaxed the atoms again under each of six strains, at ±1%. A cell gives no moduli if an atom then moves by over 0.15 Å. One k-point is coarse for a metal, so a finer mesh could move the moduli either way. The moduli are Voigt's averages, an upper bound. Neighbours are counted within the mean of their solid-angle shells, and their means are over the atoms. The mean bond length averages each kind of bond's median. The formation energy is from the elements' crystals and molecules, whose runs had their own cutoff and k-meshes, with no correction.", "check_against_measurements": {"summary": "Against measurements on amorphous metals, this method's mean error, and its root-mean-square error in a change, were: density 3% high and 9% (31 cases); Young's modulus 9% low and 17% (58 cases, and 2 with no value). Over amorphous materials of all sorts, they were 1% high and 2% for 50 bond lengths, and 1% high and 13% for 53 coordination numbers. No formation energy or thermal conductivity was compared. Magnetisations were compared almost only for alloys rich in Fe, Co and Ni. The spins start parallel, so a dilute alloy can keep a moment here and really be no ferromagnet, as Co₄₅Y₅₅ did, with 0.12 T. Moduli for which DFT relaxed the atoms under strain, as here, weren't compared with measurements. In those that were, a learned potential proposed how the atoms shift, which relaxes them less fully, and so gives stiffer values. So this record's method is probably further below measured moduli, on average, than that comparison shows.", "properties": {"density": {"bar": "missed, with an error in a change of 9%, against a bar of 5.5% and 80% for predicting no change", "least_change_taken_as_resolved": "10%"}, "Young's modulus": {"bar": "unchecked", "least_change_taken_as_resolved": "22%"}}}, "atoms_in_the_cell": {"Ta": 40, "Zr": 60}, "density_g_per_cm3": 9.884, "youngs_modulus_gpa": 57.657, "mean_coordination": 12.42, "mean_bond_length_angstrom": 3.131, "formation_energy_ev_per_atom": 0.174, "bulk_modulus_gpa": 114.085, "shear_modulus_gpa": 20.363, "failures": [], "structure_from_the_learned_potential": {"cubic_cell_side_angstrom": 12.903, "positions_angstrom": {"Ta": [[4.318, 3.771, 3.269], [12.751, 5.459, 3.997], [10.055, 4.582, 3.67], [12.199, 9.952, 4.974], [8.64, 9.466, 12.303], [5.247, 7.275, 6.425], [1.464, 12.724, 1.204], [4.873, 7.829, 9.41], [5.87, 5.945, 0.668], [7.274, 1.474, 1.566], [10.967, 6.885, 11.543], [8.059, 6.313, 5.46], [5.256, 10.079, 2.512], [3.762, 8.904, 4.608], [6.906, 9.773, 10.169], [1.605, 11.729, 11.36], [3.344, 8.266, 1.529], [3.682, 10.973, 0.372], [5.706, 8.73, 12.757], [7.204, 12.116, 3.119], [2.421, 2.378, 1.486], [6.267, 2.289, 7.289], [4.593, 0.202, 2.028], [1.051, 9.967, 0.606], [5.81, 4.604, 5.416], [7.45, 8.051, 7.958], [6.612, 5.263, 7.948], [3.578, 0.782, 12.247], [2.437, 10.854, 3.036], [0.973, 7.373, 12.893], [11.683, 0.751, 1.206], [2.286, 0.81, 9.592], [2.926, 9.054, 11.37], [0.007, 7.484, 5.852], [4.1, 0.205, 7.433], [2.901, 3.399, 11.604], [1.649, 3.365, 4.238], [10.839, 5.488, 6.14], [1.724, 6.85, 10.055], [8.967, 11.692, 10.66]], "Zr": [[3.703, 5.317, 8.36], [6.519, 11.577, 0.042], [8.948, 10.781, 7.721], [3.536, 3.011, 6.457], [10.128, 1.266, 11.339], [4.503, 11.554, 10.399], [0.432, 1.659, 11.792], [8.632, 3.356, 6.134], [3.658, 6.328, 11.966], [0.564, 4.78, 12.132], [9.59, 1.219, 3.549], [10.485, 7.643, 3.784], [9.861, 2.933, 1.035], [0.176, 0.467, 3.9], [12.141, 6.534, 8.771], [4.694, 2.181, 9.607], [12.901, 9.184, 10.723], [0.798, 8.202, 3.055], [12.221, 12.628, 9.323], [2.372, 5.332, 1.793], [6.074, 1.764, 4.36], [9.381, 0.836, 8.176], [11.58, 11.505, 12.154], [2.269, 10.794, 8.745], [6.975, 1.3, 11.641], [11.122, 8.74, 0.813], [7.628, 12.747, 5.983], [11.896, 11.118, 2.463], [9.34, 5.761, 8.678], [5.109, 3.139, 0.535], [8.091, 9.493, 2.106], [1.811, 11.115, 5.895], [12.563, 3.173, 2.147], [12.408, 9.844, 7.78], [4.824, 11.707, 4.917], [7.346, 4.266, 2.817], [6.717, 12.667, 8.927], [5.193, 10.128, 7.537], [1.064, 1.249, 6.909], [11.361, 2.968, 8.364], [5.67, 7.0, 3.328], [2.477, 8.065, 7.401], [8.602, 6.737, 1.28], [11.359, 12.551, 6.238], [9.243, 12.203, 0.889], [7.536, 6.954, 10.92], [9.92, 8.9, 9.804], [11.485, 5.781, 1.26], [9.568, 10.894, 4.404], [0.874, 4.799, 6.811], [7.031, 9.338, 5.068], [10.816, 4.189, 11.071], [1.242, 3.642, 9.355], [8.027, 4.286, 12.451], [11.69, 2.756, 5.304], [8.12, 3.156, 9.476], [10.071, 8.324, 6.601], [2.924, 0.859, 4.244], [2.869, 6.07, 4.849], [5.676, 4.657, 10.749]]}}, "structure_relaxed_by_dft": {"cubic_cell_side_angstrom": 12.877, "positions_angstrom": {"Ta": [[4.354, 3.798, 3.288], [12.777, 5.459, 3.961], [10.051, 4.547, 3.65], [12.179, 9.893, 5.089], [8.816, 9.363, 12.241], [5.251, 7.423, 6.265], [1.471, 12.721, 1.146], [4.784, 7.962, 9.403], [5.872, 5.993, 0.536], [7.22, 1.426, 1.564], [10.518, 6.769, 11.678], [8.046, 6.334, 5.38], [5.28, 10.042, 2.458], [3.68, 8.873, 4.465], [6.951, 9.758, 10.2], [1.559, 11.681, 11.306], [3.343, 8.253, 1.508], [3.691, 10.967, 0.354], [5.658, 8.754, 12.647], [7.234, 12.055, 3.118], [2.533, 2.325, 1.601], [6.232, 2.42, 7.337], [4.575, 0.225, 2.032], [1.04, 9.938, 0.613], [5.809, 4.677, 5.363], [7.385, 8.085, 7.939], [6.664, 5.344, 7.852], [3.605, 0.758, 12.2], [2.42, 10.853, 2.985], [1.021, 7.352, 0.144], [11.671, 0.795, 1.292], [2.27, 0.706, 9.504], [2.908, 9.049, 11.372], [12.839, 7.421, 5.93], [4.148, 0.232, 7.34], [2.88, 3.368, 11.751], [1.675, 3.407, 4.287], [10.789, 5.457, 6.173], [1.82, 6.948, 9.865], [9.122, 11.559, 10.518]], "Zr": [[3.763, 5.46, 8.144], [6.579, 11.55, 12.851], [8.949, 10.755, 7.631], [3.496, 3.034, 6.498], [9.968, 1.134, 11.306], [4.533, 11.434, 10.381], [0.408, 1.663, 11.712], [8.615, 3.368, 6.092], [3.62, 6.333, 11.925], [0.458, 5.047, 11.868], [9.538, 1.183, 3.573], [10.382, 7.586, 3.834], [9.774, 2.882, 1.019], [0.295, 0.531, 3.92], [12.086, 6.505, 8.913], [4.548, 2.115, 9.574], [12.727, 8.994, 10.888], [0.807, 8.179, 3.109], [12.123, 12.583, 9.352], [2.36, 5.332, 1.803], [5.994, 1.742, 4.425], [9.365, 0.929, 8.039], [11.612, 11.476, 12.192], [2.305, 10.691, 8.771], [6.861, 1.333, 11.569], [11.092, 8.753, 1.057], [7.564, 12.649, 5.961], [12.01, 11.16, 2.555], [9.312, 5.724, 8.725], [5.144, 3.196, 0.605], [7.923, 9.354, 2.011], [1.813, 11.182, 5.919], [12.636, 3.211, 1.999], [12.437, 9.741, 7.938], [4.794, 11.623, 4.872], [7.368, 4.242, 2.803], [6.76, 12.65, 8.908], [5.21, 10.182, 7.46], [0.981, 1.299, 6.967], [11.419, 3.072, 8.403], [5.645, 6.942, 3.231], [2.496, 8.181, 7.255], [8.59, 6.683, 1.31], [11.316, 12.477, 6.224], [9.294, 12.097, 0.969], [7.46, 6.924, 10.892], [9.913, 8.755, 9.706], [11.495, 5.748, 1.322], [9.556, 10.816, 4.31], [0.835, 4.78, 6.849], [7.111, 9.308, 4.982], [10.812, 3.962, 11.16], [1.381, 3.693, 9.431], [7.982, 4.273, 12.339], [11.688, 2.767, 5.23], [8.079, 3.164, 9.429], [10.056, 8.301, 6.639], [2.927, 0.817, 4.377], [2.916, 6.082, 4.846], [5.558, 4.605, 10.598]]}}, "run_times": ["tight r²SCAN relaxation in our DFT code, 6 runs (100 atoms): 70 to 132 s each on 16 vCPUs (AMD EPYC, Intel Xeon).", "r²SCAN relaxations in our DFT code at a strain of each sign, 33 runs (100 atoms): 83 to 384 s each on 16 vCPUs (AMD EPYC, Intel Xeon)."]}